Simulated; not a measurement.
{"formula": "Sr2BN2F", "space_group": "Pnma", "property": "electronic permittivity and Born charges", "method": {"name": "HSE06 perturbation theory, with the ions held, on the structure from r²SCAN", "program": "dft", "known_error": "In our tests of HSE06 on 19 crystals without moments, the electronic permittivity was typically 2% from the measured one, and at worst 35% too low."}, "notes": ["Those differ slightly, which adds to the error of any difference between the runs, and can by itself fail a check.", "The indices and the reflectance, at normal incidence, hold well below the gap and above the vibrations, and the polarisability is by Clausius and Mossotti's relation. A single permittivity is a mean over directions, and the single index and the reflectance follow from the mean electronic permittivity. The principal indices are listed lowest first, and the birefringence is their spread.", "Tensors have x along a and y in the plane of a and b, and a Born tensor is that of the atom at its site's listed position, with a row for each direction of the field. An element's sites are numbered in the structure's order.", "The structure's stability wasn't tested in HSE06.", "The remaining notes are on the crystal's structure and ground state.", "The gap in r²SCAN is typically 20 to 30% too narrow, by our tests."], "caution": "Some of these results are doubtful; see the notes after them.", "structure": {"cell": {"a": 9.865, "b": 3.908, "c": 10.197}, "sites": [["Sr", "4c", 0.0262, 0.25, 0.1616], ["Sr", "4c", 0.1767, 0.25, 0.5201], ["B", "4c", 0.2289, 0.25, 0.8276], ["N", "4c", 0.1472, 0.25, 0.9337], ["N", "4c", 0.3173, 0.25, 0.7293], ["F", "4c", 0.4538, 0.25, 0.1005]], "relaxed_in": "r²SCAN", "starting_structure": "a measured one from the Crystallography Open Database"}, "values": {"electronic_permittivity": 3.26, "refractive_index": 1.81, "principal_refractive_indices": [1.746, 1.795, 1.876], "birefringence": 0.13, "reflectance_below_the_gap": 0.083, "electronic_polarisability_Å3_per_formula_unit": 10.1, "electronic_permittivity_tensor": [[3.22, 0, 0], [0, 3.05, 0], [0, 0, 3.52]], "born_charges_e": [{"site": "Sr1", "mean": 2.53, "tensor": [[2.64, 0, 0.06], [0, 2.46, 0], [0.02, 0, 2.47]]}, {"site": "Sr2", "mean": 2.4, "tensor": [[2.19, 0, -0.13], [0, 2.45, 0], [0.06, 0, 2.55]]}, {"site": "B", "mean": 0.87, "tensor": [[1.05, 0, -1.68], [0, -0.27, 0], [-1.73, 0, 1.82]]}, {"site": "N1", "mean": -2.26, "tensor": [[-2.28, 0, 0.74], [0, -1.69, 0], [0.82, 0, -2.8]]}, {"site": "N2", "mean": -2.18, "tensor": [[-2.15, 0, 0.85], [0, -1.66, 0], [0.87, 0, -2.74]]}, {"site": "F", "mean": -1.35, "tensor": [[-1.45, 0, -0.18], [0, -1.3, 0], [-0.06, 0, -1.3]]}]}, "ground_state": {"method": "r²SCAN", "program": "dft", "energy_above_hull_meV_per_atom": 0, "magnetic_order": "none"}, "notes_on_the_results": {"notes": ["The field's k-mesh was a little too coarse. So HSE06's response is corrected by two thirds of the change that r²SCAN shows from that mesh to a converged one, since HSE06's electronic permittivity changed by about that share in our tests. Uncorrected, the mean electronic permittivity is 3.23."]}, "run_times": {"this_property": ["HSE06 single point (24 atoms, 6 k-points): 13 s on 16 vCPUs (AMD EPYC).", "HSE06 DFPT permittivity and Born charges with their ground state (24 atoms, 6 k-points): 8.2 min on 16 vCPUs (AMD EPYC).", "r²SCAN DFPT permittivity and Born charges with their ground state (24 atoms, 6 k-points): 78 s on 4 vCPUs (AMD EPYC).", "r²SCAN DFPT permittivity and Born charges with their ground state (24 atoms, 24 k-points, further k-points of its own for the field's response): 21 s on 16 vCPUs (AMD EPYC).", "Together these used 2.4 vCPU-hours."]}}